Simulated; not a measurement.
{"material": "amorphous SiO₂/largely crystalline HfO₂ with an oxide layer of 50% Be and 50% Cs", "family": "dipole layers between amorphous silica and largely crystalline hafnia", "design": {"dopant": "Cs", "codopant": "Be", "share": 50}, "added_cations_1e14_per_cm2": {"Be": 3.63, "Cs": 3.63}, "method": "Learned potentials made this structure. NEP89 quenched the two films, and PET-MAD relaxed them, and then, with every mass set to 25 u, melted the middle of the stack at 5000 K, held it at 3200 K for 4.5 ps, cooled it to 1400 K in 9 ps and then to 100 K, and relaxed it. r²SCAN at 500 eV (PAW, Γ point, dipole correction) then relaxed it for up to 12 steps, towards 0.12 eV/Å. Atoms tagged 0 stayed where the potentials put them, and those tagged 2 moved as one body. The undoped stacks' and crystalline oxides' values were calculated beforehand in the DFT code, with the same PAW files. A threshold shift is the vacuum step of a blank, which is the same stack with a layer of HfO₂, less this stack's.", "check_against_measurements": "This method missed its check: for six elements, differences between mean shifts were 0.32 V off, where 0.25 was allowed and predicting no change gives 0.44. That supports a large change's direction, and not its size. The other quantities are unchecked. No measured shift was compared for Be. No measured shift was compared for Cs.", "limits": "There is no silicon channel, gate metal or fixed charge, and the layer was put at the interface by hand. The potentials have no explicit long-range electrostatics. PET-MAD's energies favour large dipoles more than r²SCAN's do, so it probably exaggerates differences between layers. The slab's free faces can set its gap. The melt's height is fixed by an assumed volume for each oxide, which the added thickness mostly repeats.", "note": "This is one small glass. Its step scatters from glass to glass by 0.6 to 1.2 V, depending on the layer, so only the mean of many is a prediction. A state's shares are as the DFT code divides it among the atoms, and another division would give other shares.", "zero_of_the_shifts": "The blank only adds HfO₂ to HfO₂, which should shift nothing, yet its vacuum step lies 0.26 ± 0.05 V from that of the stack with no layer, for an unknown cause. So the zero of these shifts is unsure by about that much, and those from the blank were mostly more negative than the measured ones.", "threshold_shift_of_all_cells_V": {"mean": -1.373, "standard_error": 0.101, "cells": 124, "mean_from_the_stack_with_no_layer": -1.105}, "r2SCAN": {"vacuum_step_hafnia_less_silica_eV": -0.566, "slab_gap_eV": 4.374, "highest_filled_state_shares": {"Si": 0.02, "O": 0.95, "Hf": 0.01, "Cs": 0.0, "Be": 0.02}, "lowest_empty_state_shares": {"Si": 0.0, "O": 0.4, "Hf": 0.6, "Cs": 0.0, "Be": 0.0}, "threshold_shift_V": -1.835, "largest_force_left_eV_per_angstrom": 0.103, "dopants": {"Be": {"effective_coordination_number": 3.2, "oxygen_bond_angstrom": 1.567, "share_of_its_oxygens_on_Si": 0.54, "share_of_its_oxygens_on_Hf": 0.62}, "Cs": {"effective_coordination_number": 6.08, "oxygen_bond_angstrom": 3.082, "share_of_its_oxygens_on_Si": 0.67, "share_of_its_oxygens_on_Hf": 0.52}}, "Si_O_Si_bridges": 41, "oxygens_on_one_Si": 14, "O_O_bonds": 0}, "structure_from_the_learned_potentials": {"cell_angstrom": [10.5, 10.5, 29.0], "elements": "Si O O O O O Si Si Si O O Si O O O O Si O Si O O Si Si O O O Si O O Si O O Si Si O Si O Si O O Si Si Si O O O O O Si O O O O O O O O O Si O O O Si O Si O Si O O O Si O Hf Hf Hf O O O O O O O O O O O O Hf Hf Hf O O Hf Hf Hf O Hf Hf O Hf Hf O O O O O Hf O O O Hf Hf O Hf O O O Hf O Hf O O O O O O O O Hf O O O O O O Hf Hf Hf O Hf O O O O Cs Cs O O Be Cs Be O O Cs Be O O Be", "tags": "11100010111010010101100000010100011110001100100101010010101101101001010122221122211221111112112221212121112211112111221221111222221221212221112211111111111111", "positions_angstrom": [[9.864, 6.443, 10.956], [9.097, 5.479, 9.875], [4.039, 10.185, 9.654], [1.648, 9.165, 5.628], [3.771, 7.743, 5.25], [7.476, 1.032, 5.891], [6.479, 1.636, 14.474], [8.667, 5.42, 8.304], [10.2, 9.509, 17.354], [5.244, 0.608, 14.359], [5.986, 3.804, 11.095], [5.131, 8.196, 6.037], [9.997, 9.668, 12.643], [7.151, 5.95, 8.184], [3.136, 3.356, 7.193], [6.894, 5.257, 13.379], [9.757, 3.975, 6.282], [9.069, 6.331, 12.338], [4.71, 3.02, 7.165], [3.834, 2.145, 11.045], [1.928, 4.43, 9.282], [0.182, 9.459, 6.244], [2.316, 7.725, 5.946], [6.136, 0.165, 7.913], [9.752, 8.157, 5.906], [8.655, 4.036, 7.47], [6.038, 0.501, 6.353], [1.898, 9.353, 11.255], [9.465, 2.635, 5.476], [1.676, 4.469, 10.874], [4.958, 1.707, 6.227], [1.26, 6.576, 5.527], [10.224, 6.617, 6.092], [3.401, 9.079, 10.675], [6.257, 2.834, 13.475], [5.257, 2.607, 10.343], [0.711, 8.269, 17.668], [5.891, 5.716, 7.195], [1.317, 1.88, 8.495], [0.708, 3.971, 6.999], [5.664, 10.451, 9.434], [2.74, 2.744, 12.076], [0.189, 0.71, 8.654], [9.818, 6.382, 7.663], [6.649, 7.26, 11.845], [0.458, 9.828, 7.82], [9.933, 0.17, 5.528], [6.127, 1.211, 10.355], [9.016, 1.282, 6.244], [1.223, 2.944, 11.333], [6.062, 6.858, 6.021], [10.427, 0.196, 10.179], [9.345, 1.273, 7.865], [4.539, 5.926, 8.087], [3.47, 7.636, 9.91], [2.402, 7.455, 7.556], [10.168, 8.0, 10.572], [9.585, 5.311, 5.353], [0.219, 9.416, 11.204], [2.992, 4.406, 11.85], [4.741, 8.423, 7.608], [4.475, 8.922, 11.907], [7.607, 6.626, 13.023], [5.104, 2.772, 8.71], [6.13, 8.759, 11.668], [5.697, 9.625, 5.53], [1.774, 3.389, 8.064], [0.803, 5.746, 11.256], [5.662, 4.224, 6.595], [2.557, 2.075, 13.484], [3.788, 7.325, 8.363], [6.427, 9.194, 10.134], [4.461, 4.58, 23.31], [7.961, 9.832, 23.328], [6.211, 1.915, 22.214], [7.961, 0.8, 21.936], [9.319, 4.548, 19.292], [4.774, 2.035, 17.994], [6.213, 8.538, 23.698], [4.462, 3.326, 21.725], [7.965, 8.581, 21.743], [8.283, 1.823, 18.123], [7.215, 7.364, 17.781], [6.209, 5.727, 23.743], [6.208, 0.481, 23.75], [7.218, 9.929, 16.219], [6.235, 1.986, 20.113], [4.976, 3.617, 16.524], [5.868, 8.467, 16.487], [5.73, 6.019, 18.42], [2.878, 7.578, 20.118], [4.461, 0.799, 21.928], [1.033, 7.403, 19.411], [0.653, 3.849, 19.654], [4.461, 9.834, 23.325], [0.961, 0.8, 21.929], [0.961, 4.581, 23.316], [7.993, 3.157, 19.658], [4.464, 8.579, 21.742], [6.511, 0.716, 17.72], [7.96, 4.579, 23.314], [3.659, 3.772, 15.168], [2.711, 0.484, 23.746], [6.382, 4.452, 19.534], [4.499, 7.544, 17.885], [1.322, 5.56, 18.977], [2.713, 7.169, 22.223], [9.708, 3.288, 23.689], [9.786, 2.081, 20.114], [6.406, 2.183, 16.048], [4.641, 3.208, 19.642], [4.371, 8.947, 19.404], [9.714, 8.54, 23.699], [7.828, 8.351, 19.533], [0.668, 2.715, 18.067], [0.393, 0.39, 17.894], [7.962, 6.055, 21.93], [9.71, 1.918, 22.218], [6.076, 5.254, 16.572], [9.713, 7.171, 22.224], [2.713, 5.728, 23.743], [2.673, 2.536, 19.862], [9.941, 9.526, 15.743], [9.628, 7.396, 20.102], [4.174, 4.571, 18.227], [2.712, 3.288, 23.681], [0.957, 3.327, 21.732], [9.712, 0.483, 23.75], [2.711, 1.917, 22.212], [7.961, 3.328, 21.728], [7.989, 1.018, 14.222], [9.711, 5.728, 23.744], [0.963, 6.052, 21.929], [4.911, 9.94, 17.376], [0.962, 8.578, 21.742], [8.599, 9.636, 14.27], [0.961, 9.834, 23.324], [6.212, 7.17, 22.222], [6.21, 3.286, 23.683], [2.283, 1.333, 18.088], [6.123, 7.26, 20.11], [5.121, 8.477, 14.706], [4.463, 6.053, 21.925], [2.711, 8.54, 23.696], [2.314, 9.743, 14.588], [3.812, 6.229, 13.776], [6.392, 9.819, 19.361], [7.968, 7.659, 14.241], [9.93, 1.623, 18.463], [8.786, 2.321, 11.632], [6.321, 4.043, 12.612], [6.765, 9.631, 12.859], [2.957, 10.26, 19.145], [9.155, 5.469, 16.317], [2.907, 2.45, 14.954], [2.648, 1.59, 16.205], [8.9, 9.466, 18.295], [5.556, 9.722, 13.932]]}, "structure_after_r2SCAN": {"cell_angstrom": [10.5, 10.5, 29.0], "elements": "Si O O O O O Si Si Si O O Si O O O O Si O Si O O Si Si O O O Si O O Si O O Si Si O Si O Si O O Si Si Si O O O O O Si O O O O O O O O O Si O O O Si O Si O Si O O O Si O Hf Hf Hf O O O O O O O O O O O O Hf Hf Hf O O Hf Hf Hf O Hf Hf O Hf Hf O O O O O Hf O O O Hf Hf O Hf O O O Hf O Hf O O O O O O O O Hf O O O O O O Hf Hf Hf O Hf O O O O Cs Cs O O Be Cs Be O O Cs Be O O Be", "tags": "11100010111010010101100000010100011110001100100101010010101101101001010122221122211221111112112221212121112211112111221221111222221221212221112211111111111111", "positions_angstrom": [[9.896, 6.454, 10.934], [9.112, 5.474, 9.872], [4.074, 10.177, 9.635], [1.648, 9.165, 5.628], [3.771, 7.743, 5.25], [7.476, 1.032, 5.891], [6.766, 1.554, 14.348], [8.667, 5.42, 8.304], [10.604, 9.356, 17.142], [5.482, 0.583, 14.265], [6.028, 3.797, 11.069], [5.131, 8.196, 6.037], [10.125, 9.572, 12.586], [7.151, 5.95, 8.184], [3.136, 3.356, 7.193], [6.963, 5.228, 13.332], [9.757, 3.975, 6.282], [9.119, 6.412, 12.329], [4.71, 3.02, 7.165], [3.869, 2.147, 11.003], [1.927, 4.444, 9.27], [0.182, 9.459, 6.244], [2.316, 7.725, 5.946], [6.136, 0.165, 7.913], [9.752, 8.157, 5.906], [8.655, 4.036, 7.47], [6.038, 0.501, 6.353], [1.957, 9.336, 11.202], [9.465, 2.635, 5.476], [1.717, 4.485, 10.868], [4.958, 1.707, 6.227], [1.26, 6.576, 5.527], [10.224, 6.617, 6.092], [3.461, 9.066, 10.658], [6.503, 2.787, 13.401], [5.298, 2.599, 10.329], [1.118, 8.107, 17.414], [5.891, 5.716, 7.195], [1.317, 1.88, 8.495], [0.708, 3.971, 6.999], [5.697, 10.437, 9.434], [2.798, 2.76, 12.038], [0.189, 0.71, 8.654], [9.818, 6.382, 7.663], [6.69, 7.211, 11.795], [0.458, 9.828, 7.82], [9.933, 0.17, 5.528], [6.164, 1.2, 10.34], [9.016, 1.282, 6.244], [1.282, 2.954, 11.313], [6.062, 6.858, 6.021], [10.462, 0.18, 10.167], [9.345, 1.273, 7.865], [4.539, 5.926, 8.087], [3.499, 7.618, 9.908], [2.402, 7.455, 7.556], [10.233, 7.979, 10.468], [9.585, 5.311, 5.353], [0.289, 9.374, 11.144], [3.041, 4.429, 11.833], [4.741, 8.423, 7.608], [4.551, 8.91, 11.869], [7.632, 6.615, 13.007], [5.104, 2.772, 8.71], [6.202, 8.717, 11.622], [5.697, 9.625, 5.53], [1.774, 3.389, 8.064], [0.818, 5.735, 11.265], [5.662, 4.224, 6.595], [2.648, 2.059, 13.43], [3.788, 7.325, 8.363], [6.47, 9.162, 10.082], [4.934, 4.395, 23.061], [8.434, 9.648, 23.08], [6.684, 1.731, 21.965], [8.434, 0.616, 21.687], [9.778, 4.374, 19.044], [5.133, 1.828, 17.802], [6.685, 8.353, 23.449], [4.935, 3.142, 21.477], [8.437, 8.397, 21.494], [8.756, 1.651, 17.875], [7.667, 7.163, 17.537], [6.682, 5.542, 23.494], [6.68, 0.296, 23.501], [7.584, 9.795, 15.976], [6.708, 1.773, 19.815], [5.33, 3.449, 16.323], [6.297, 8.254, 16.228], [6.186, 5.826, 18.187], [3.356, 7.363, 19.867], [4.934, 0.615, 21.679], [1.497, 7.256, 19.164], [1.114, 3.69, 19.408], [4.933, 9.649, 23.076], [1.433, 0.616, 21.68], [1.434, 4.396, 23.067], [8.466, 2.974, 19.411], [4.936, 8.395, 21.493], [6.893, 0.559, 17.628], [8.432, 4.395, 23.065], [3.993, 3.676, 14.99], [3.184, 0.299, 23.497], [6.842, 4.246, 19.283], [4.959, 7.34, 17.63], [1.758, 5.411, 18.723], [3.185, 6.985, 21.974], [10.18, 3.103, 23.44], [10.253, 1.905, 19.867], [6.796, 2.043, 15.932], [5.094, 3.025, 19.417], [4.834, 8.732, 19.181], [10.187, 8.355, 23.45], [8.287, 8.149, 19.297], [1.131, 2.551, 17.83], [0.836, 0.211, 17.689], [8.434, 5.87, 21.681], [10.183, 1.734, 21.969], [6.493, 5.032, 16.355], [10.185, 6.986, 21.975], [3.186, 5.544, 23.494], [3.123, 2.345, 19.652], [10.281, 9.411, 15.547], [10.097, 7.227, 19.849], [4.598, 4.403, 18.039], [3.185, 3.104, 23.432], [1.429, 3.143, 21.483], [10.185, 0.298, 23.501], [3.184, 1.732, 21.963], [8.433, 3.143, 21.48], [8.262, 0.961, 14.023], [10.184, 5.544, 23.495], [1.435, 5.868, 21.681], [5.403, 9.731, 17.227], [1.434, 8.394, 21.493], [8.776, 9.562, 14.234], [1.434, 9.65, 23.076], [6.684, 6.986, 21.973], [6.682, 3.101, 23.434], [2.737, 1.136, 17.919], [6.58, 7.055, 19.864], [5.27, 8.409, 14.583], [4.935, 5.868, 21.676], [3.184, 8.356, 23.447], [2.493, 9.748, 14.372], [3.605, 6.235, 13.972], [6.843, 9.615, 19.212], [7.954, 7.598, 14.283], [10.389, 1.46, 18.223], [8.841, 2.337, 11.509], [6.401, 4.021, 12.577], [6.905, 9.574, 12.776], [3.385, 10.024, 18.934], [9.49, 5.076, 16.029], [3.222, 2.36, 14.832], [3.08, 1.455, 16.048], [9.295, 9.319, 18.069], [5.72, 9.679, 13.868]]}, "run_times": ["melt and quench of 2 cells with the learned potential PET-MAD, 64 runs (158 atoms): 2,095 to 4,221 s each on 4 vCPUs (AMD EPYC, Intel Xeon).", "r²SCAN relaxation, 125 runs (158 atoms): 93 to 1,151 s each on 16 vCPUs (AMD EPYC, Intel Xeon).", "HSE06 single point, 4 runs (158 atoms): 336 to 896 s each on 16 vCPUs (AMD EPYC, Intel Xeon)."]}